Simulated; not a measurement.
{"material": "amorphous In₆₁Si₂₅Ga₁₄ oxide", "family": "amorphous oxide semiconductors", "design": {"base": "In", "second": "Ga", "second_percent": 14, "third": "Si", "third_percent": 25, "fourth": null, "fourth_percent": 0}, "nominal_atomic_percent": {"Ga": 5.33, "In": 23.24, "O": 61.9, "Si": 9.52}, "method": "One cell of this glass, which learned potentials quenched from the melt and DFT then relaxed. One cell's values scatter about the glass's. Springs kept the hot anions from pairing. So fast a quench leaves more disorder than a real glass has, and the composition may really crystallise or unmix. VASP then calculated the cells in r²SCAN+rVV10 at one k-point, without spin. A cell counts as relaxed if no force is over 0.15 eV/Å. A learned potential proposes how the ions follow a strain or a field, and directions in which it slides are pinned. That can leave one cell's modulus a fifth too high. The moduli are Voigt's averages, an upper bound. Neighbours are counted within 1.32 times the cation's usual distance to its three nearest anions, and their means are over the cations. The mean bond length averages each kind of bond's median. The formation energy is from the elements' crystals and molecules, whose runs had their own cutoff and k-meshes, with no correction. The electrons' responses are plain r²SCAN's. ε∞ is from our DFT code, by perturbation theory on a 3×3×3 mesh, with the cells as VASP had relaxed them. The ions' part of κ is VASP's, with Born charges from a finite field at one k-point. The spectrum is VASP's, of independent electrons on a 3×3×3 mesh, with the empty bands raised by HSE06's shift. Tauc's line is fitted where α is 30,000 to 200,000 per cm, and no gap is given where it ends well below the cells' lowest transitions. The index is at 633 nm, from our DFT code's ε∞, with that spectrum's dispersion.", "check_against_measurements": {"summary": "Against measurements on dense films and bulk glasses of oxides and oxynitrides, this method's mean error, and its root-mean-square error in a change, were: density 1% low and 5% (45 cases); Young's modulus 18% low and 21% (29 cases); index 1% high and 3% (34 cases); dielectric constant κ 3% low and 37% (76 cases); Tauc gap 13% low and 23% (31 cases, and 1 with no value). Over amorphous materials of all sorts, they were 1% high and 2% for 50 bond lengths, and 1% high and 13% for 53 coordination numbers. No formation energy or thermal conductivity was compared. Those cases had ε∞ from VASP's finite field at one k-point, so the index and κ with our DFT code's ε∞ haven't been compared with measurements.", "properties": {"density": {"bar": "met", "least_change_taken_as_resolved": "12%"}, "Young's modulus": {"bar": "missed, with an error in a change of 21% (23% among films), against a bar of 11% and 64% for predicting no change", "least_change_taken_as_resolved": "26%"}, "refractive index": {"bar": "missed, with an error in a change of 4.1% among films, against a bar of 3.5% and 19% for predicting no change", "least_change_taken_as_resolved": "7%"}, "dielectric constant κ": {"bar": "missed, with an error in a change of 37% (45% among films), against a bar of 15% and 90% for predicting no change", "least_change_taken_as_resolved": "57%"}, "mean bond length": {"bar": "missed, with an error in a change of 2.7% among films, against a bar of 2% and 22% for predicting no change", "least_change_taken_as_resolved": "4%"}, "mean coordination number": {"bar": "missed, with an error in a change of 13% (15% among films), against a bar of 10% and 69% for predicting no change", "least_change_taken_as_resolved": "17%"}}}, "atoms_in_the_cell": {"Ga": 5, "In": 23, "O": 60, "Si": 9}, "density_g_per_cm3": 5.469, "youngs_modulus_gpa": 87.752, "mean_coordination": 5.0, "mean_bond_length_angstrom": 2.011, "formation_energy_ev_per_atom": -2.114, "static_dielectric_constant": 11.671, "refractive_index": 1.936, "bulk_modulus_gpa": 69.64, "shear_modulus_gpa": 34.013, "electronic_dielectric_constant": 3.616, "hse06_gap_between_levels_at_gamma_ev": 3.007, "failures": [], "structure_from_the_learned_potential": {"cubic_cell_side_angstrom": 10.922, "positions_angstrom": {"Ga": [[4.015, 5.519, 7.573], [10.765, 5.384, 4.877], [6.178, 5.959, 2.311], [10.776, 9.709, 9.882], [2.323, 9.878, 7.681]], "In": [[1.905, 7.149, 9.704], [6.631, 9.04, 1.305], [0.769, 4.383, 7.434], [1.213, 3.374, 10.308], [5.964, 3.002, 4.159], [7.049, 3.91, 10.613], [8.026, 1.071, 2.123], [6.635, 0.955, 7.22], [9.548, 2.202, 4.998], [9.114, 7.057, 0.106], [3.169, 8.233, 1.837], [10.19, 1.052, 7.931], [3.496, 5.838, 4.175], [6.03, 6.987, 9.29], [3.83, 2.358, 6.563], [6.009, 10.622, 4.218], [10.74, 8.11, 7.064], [0.66, 5.891, 2.105], [8.964, 8.127, 3.51], [3.949, 3.761, 1.163], [6.651, 6.116, 5.67], [4.219, 0.606, 1.69], [1.713, 3.058, 3.132]], "O": [[2.317, 1.851, 4.732], [10.471, 3.334, 2.876], [4.558, 6.184, 5.899], [5.203, 1.162, 5.453], [5.697, 5.003, 8.279], [8.573, 1.542, 6.781], [7.26, 0.048, 0.465], [5.613, 4.967, 0.87], [2.895, 4.177, 6.961], [1.54, 5.087, 3.95], [10.75, 3.71, 5.622], [3.893, 6.64, 9.014], [6.785, 10.019, 6.063], [0.036, 0.807, 5.743], [6.634, 5.05, 3.85], [7.621, 5.92, 10.116], [9.324, 10.909, 9.622], [2.437, 0.775, 7.024], [7.98, 8.756, 10.423], [4.887, 1.712, 8.291], [9.931, 0.33, 2.538], [1.794, 8.099, 7.673], [2.306, 7.765, 3.846], [4.076, 3.87, 3.417], [6.801, 10.579, 8.8], [1.209, 5.22, 9.291], [10.667, 7.871, 9.728], [7.823, 1.955, 4.033], [10.786, 8.614, 4.869], [1.213, 9.809, 2.829], [10.014, 6.276, 3.507], [8.968, 9.047, 7.313], [7.525, 9.81, 3.068], [9.978, 8.648, 1.745], [3.195, 2.811, 10.008], [5.376, 8.666, 10.514], [0.573, 10.309, 8.283], [2.801, 1.957, 1.72], [5.472, 2.442, 0.034], [4.262, 0.275, 10.479], [1.74, 7.095, 0.934], [4.572, 6.835, 2.662], [5.923, 3.335, 6.365], [4.697, 9.65, 2.365], [7.925, 4.932, 6.761], [0.537, 10.441, 0.435], [4.002, 9.722, 8.347], [2.049, 10.027, 5.283], [9.948, 5.18, 0.933], [0.449, 2.627, 8.449], [10.513, 2.626, 0.305], [2.861, 9.004, 10.67], [7.389, 3.076, 8.733], [0.057, 6.143, 6.52], [1.912, 4.315, 1.288], [6.619, 7.654, 7.401], [5.834, 1.304, 2.732], [7.517, 7.207, 1.912], [8.199, 3.143, 1.329], [7.83, 7.784, 5.218]], "Si": [[9.799, 3.566, 1.377], [1.307, 8.976, 4.243], [7.837, 10.334, 9.966], [4.467, 1.834, 9.829], [7.573, 8.701, 6.604], [4.163, 9.603, 9.924], [1.626, 0.688, 5.602], [6.848, 4.044, 7.559], [10.81, 10.096, 1.85]]}}, "structure_relaxed_by_dft": {"cubic_cell_side_angstrom": 10.846, "positions_angstrom": {"Ga": [[3.995, 5.49, 7.541], [10.647, 5.33, 4.878], [6.161, 5.919, 2.275], [10.805, 9.673, 9.863], [2.364, 9.736, 7.541]], "In": [[1.893, 7.062, 9.624], [6.576, 8.984, 1.305], [0.71, 4.32, 7.417], [1.181, 3.283, 10.271], [5.905, 2.973, 4.098], [7.01, 3.876, 10.512], [7.939, 1.068, 2.102], [6.585, 0.957, 7.136], [9.515, 2.128, 4.875], [9.078, 7.007, 0.093], [3.162, 8.174, 1.795], [10.104, 0.975, 7.827], [3.468, 5.806, 4.172], [6.014, 6.931, 9.274], [3.794, 2.378, 6.499], [5.884, 10.524, 4.168], [10.65, 8.049, 7.099], [0.651, 5.881, 2.121], [8.916, 8.109, 3.501], [3.909, 3.776, 1.123], [6.633, 6.06, 5.634], [4.11, 0.612, 1.669], [1.699, 3.061, 3.127]], "O": [[2.326, 1.811, 4.669], [10.362, 3.322, 2.902], [4.547, 6.178, 5.872], [5.12, 1.169, 5.382], [5.687, 4.939, 8.239], [8.516, 1.499, 6.662], [7.234, 0.032, 0.448], [5.567, 4.984, 0.801], [2.848, 4.183, 6.887], [1.515, 5.064, 3.957], [10.689, 3.633, 5.591], [3.887, 6.564, 9.021], [6.654, 9.937, 6.012], [0.053, 0.74, 5.673], [6.599, 5.002, 3.811], [7.629, 5.849, 10.017], [9.301, 10.804, 9.564], [2.437, 0.79, 7.003], [7.889, 8.651, 10.311], [4.864, 1.719, 8.206], [9.87, 0.391, 2.608], [1.831, 7.946, 7.574], [2.295, 7.695, 3.809], [4.026, 3.847, 3.369], [6.761, 10.507, 8.719], [1.16, 5.145, 9.267], [10.609, 7.835, 9.646], [7.74, 1.944, 3.991], [10.717, 8.565, 4.865], [1.246, 9.804, 2.87], [9.915, 6.243, 3.497], [8.904, 9.077, 7.235], [7.463, 9.759, 3.055], [9.944, 8.657, 1.742], [3.186, 2.841, 9.916], [5.286, 8.598, 10.494], [0.61, 10.17, 8.193], [2.697, 1.962, 1.65], [5.449, 2.426, 0.032], [4.209, 0.282, 10.378], [1.705, 7.079, 0.923], [4.555, 6.798, 2.644], [5.91, 3.324, 6.292], [4.63, 9.595, 2.382], [7.929, 4.897, 6.715], [0.586, 10.481, 0.484], [4.044, 9.617, 8.229], [2.099, 9.914, 5.319], [9.87, 5.155, 0.946], [0.418, 2.546, 8.42], [10.386, 2.58, 0.35], [2.776, 8.975, 10.526], [7.386, 3.005, 8.652], [10.805, 6.084, 6.533], [1.877, 4.319, 1.283], [6.602, 7.587, 7.39], [5.748, 1.286, 2.676], [7.501, 7.168, 1.887], [8.088, 3.153, 1.359], [7.774, 7.744, 5.188]], "Si": [[9.691, 3.556, 1.403], [1.32, 8.906, 4.249], [7.805, 10.241, 9.873], [4.442, 1.837, 9.741], [7.501, 8.664, 6.569], [4.117, 9.541, 9.817], [1.647, 0.671, 5.578], [6.846, 4.0, 7.496], [10.769, 10.105, 1.89]]}}, "run_times": ["r²SCAN response to a field in our DFT code, 4 runs (97 to 102 atoms): 26 to 33 s each on one H100."]}